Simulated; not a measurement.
{"formula": "NbPt8Zn2", "space_group": "C2/m", "property": "optical response and colour of a metal", "method": {"name": "r²SCAN", "program": "dft", "known_error": "In our tests on 21 metals, its reflectance near 633 nm missed the measured one by 4 percentage points in the median, but by 19 to 28 in copper, TiN and AuAl₂, and in an earlier test by 38 in VN."}, "notes": ["The spectrum is that of independent particles, without local fields or spin–orbit coupling. The free electrons' damping isn't calculated, but taken as 0.1 eV. The transitions between bands are smeared by 0.1 eV, and their lifetimes, which would smooth peaks and dips, are left out.", "A reflectance is a flat surface's at normal incidence, and the colour is that of its mirror reflection in daylight. They and ε are means over polarisations. The film is free-standing and has that mean ε, and the sunlight is AM1.5G. The sphere is far smaller than the wavelength, and a value for a range is a mean over photon energy.", "The lowest plasmon is taken as the first energy at which ε₁ rises through zero with an ε₂ under 2, or under 5 if that zero is sharp."], "structure": {"cell": {"a": 14.071, "b": 3.967, "c": 6.245, "beta": 107.29}, "sites": [["Nb", "2a", 0, 0, 0], ["Pt", "4i", 0.0979, 0, 0.453], ["Pt", "4i", 0.1822, 0, 0.9255], ["Pt", "4i", 0.3619, 0, 0.8137], ["Pt", "4i", 0.4541, 0, 0.2748], ["Zn", "4i", 0.2778, 0, 0.3623]], "relaxed_in": "r²SCAN", "starting_structure": "a calculated one from the Alexandria database"}, "values": {"unscreened_plasma_energy_of_free_electrons_eV": 3.08, "least_unscreened_plasma_energy_over_polarisations_eV": 2.76, "polarisation_of_plasmon_and_onset": "in the direction in which the crystal conducts best", "lowest_plasmon_eV": null, "interband_onset_eV": null, "reflectance_percent": {"450 nm": 63, "550 nm": 61, "633 nm": 61, "650 nm": 61}, "permittivity_at_633_nm": {"ε1": 0.64, "ε2": 33}, "interband_ε2": {"0.5 eV": 99, "0.75 eV": 63, "1 eV": 48, "1.25 eV": 40, "1.5 eV": 33, "2 eV": 32, "3 eV": 19, "5 eV": 6.6}, "colour_CIELAB": {"L*": 82, "a*": 0, "b*": -1, "C*": 1}, "sunlight_absorbed_by_an_opaque_piece_percent": 37, "daylight_through_a_10_nm_film_percent": 13, "width_of_hyperbolic_range_eV": 0.0, "absorption_of_a_small_sphere_in_water_um2_per_um3": {"400 to 700 nm": 10, "700 to 1350 nm": 3.7}, "mean_interband_ε2_from_800_to_2500_nm": 52}, "ground_state": {"method": "r²SCAN", "program": "dft", "energy_above_hull_meV_per_atom": 84, "magnetic_order": "none"}, "notes_on_the_results": {"notes": ["The free electrons' plasma energy is 3.08 eV (3.3 at 11° from c, 3.1 along b and 2.8 at 28° from a). The plasmon is given for light polarised in the direction in which the crystal conducts best. That polarisation's ε₁ first rises through zero at 1.44 eV, but with an ε₂ of 33 that is too damped to count as a plasmon. That polarisation has no plasmon up to 24 eV.", "For light polarised in the direction in which the crystal conducts best, the ε₂ of the transitions between bands is already over 1 at 0.3 eV, the lowest energy that is looked at, so no onset is given.", "At 633 nm, by axis, ε is −3.5 + 34i along b, 1.7 + 30i at 35° from c and 3.8 + 35i at 52° from a. Depending on the polarisation, the reflectance runs from 58 to 64%, a contrast of 5 points by the unrounded values.", "The absorption of a small sphere of it in water has no strong, clear peak between 0.5 and 5 eV, but rises to 79 μm² per μm³ by 5 eV. The sphere's plasmon needs ε₁ near −3.5 and a small ε₂.", "From 0.84 eV to 1.44 eV, ε₁ is negative for one polarisation and positive for another, and that is the widest of several such stretches. But to count as hyperbolic it has to be larger in size than ε₂ in both, and no such range is 0.05 eV wide. Within that stretch it comes nearest at 1.00 eV, where ε is −10 + 52i at 31° from a and 8.1 + 50i at 48° from c."]}, "run_times": {"this_property": ["r²SCAN single point with independent-particle optics (11 atoms, 392 k-points, 196-point k-mesh for the optics, 188 bands, k·p interpolation between the k-points): 1.9 min on 16 vCPUs (Intel Xeon)."]}}